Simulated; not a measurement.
{"formula": "ScTaO4", "space_group": "Pnc2", "property": "Bader charges", "method": {"name": "r²SCAN, with Bader's analysis of the density", "program": "our DFT code", "known_error": "In our tests on over 100 crystals, our DFT code's and VASP's mean charges of an element differed by 0.01 e in the median, and by about 0.3 e at most, in perchlorates, where our DFT code's match a calculation with all the electrons."}, "notes": ["A Bader charge is not an oxidation state: in a salt it's usually smaller, and in an alloy it also counts how the atoms share the space.", "Our own script averages the atoms' charges, and gives any maximum of the density on a bond between two like atoms of a non-metal or metalloid to those atoms.", "The values leave out spin–orbit coupling.", "The remaining notes are on the crystal's structure and ground state.", "In a wide-gap oxide of Ti, V, Nb, Ta, Mo or W, the gap in r²SCAN is typically 0 to 15% below the measured edge of absorption, by our tests."], "values": {"mean_charges_e": {"Sc": 2.15, "Ta": 3.03, "O": -1.3}, "mean_basin_volumes_Å3": {"Sc": 8.5, "Ta": 9.1, "O": 13.1}}, "structure": {"cell": {"a": 5.141, "b": 4.781, "c": 5.686}, "sites": [["Sc", "2a", 0, 0, 0], ["Ta", "2b", 0.5, 0, 0.354], ["O", "4c", 0.1862, 0.212, 0.2857], ["O", "4c", 0.342, 0.738, 0.5638]], "relaxed_in": "r²SCAN", "starting_structure": "a calculated one from the Alexandria database"}, "ground_state": {"method": "r²SCAN", "program": "our DFT code", "energy_above_hull_meV_per_atom": 17, "magnetic_order": "none"}, "notes_on_the_results": {"notes": ["The remaining notes are on the crystal's structure and ground state.", "The crystal lies 17 meV per atom above another structure of this formula, one from the Materials Project in space group P2/c."]}, "run_times": {"this_property": ["Our DFT code, r²SCAN single point with Bader charges (12 atoms, 256 k-points): 50 s on 4 vCPUs (Intel Xeon)."]}}